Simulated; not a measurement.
{"formula": "Cs2LaPuO6", "space_group": "Fm-3m", "property": "electric field gradients and quadrupole couplings", "method": {"name": "r²SCAN+U (U = 1 eV on Pu)", "program": "dft", "known_error": "In our tests on 74 crystals, none a known magnet or with a U, 83 quadrupole couplings lay typically 10% from the measured ones, but small ones can be far off, and in four salts with nearly degenerate d orbitals Fe's Mössbauer splittings were mostly 1.6 to 3 times too large."}, "notes": ["The gradients are for atoms at rest. Vzz is the tensor's principal value of largest size. A coupling is the size of eQVzz/h, for the isotope's tabulated quadrupole moment Q (Stone, IAEA, INDC(NDS)-0833, 2021).", "Spin–orbit coupling is left out, which can move the gradients at and beside Pu. In our tests it moved some heavy elements' by next to nothing, and Bi's in Bi₂Se₃ by over half.", "The gradients are those of the magnetic state, whose order, uneven filling of the orbitals or slight distortion can give a site a gradient or an asymmetry that the structure's symmetry forbids. Where it makes a site's atoms differ, the largest is given. An NQR line leaves out the hyperfine field of that order, which would split it.", "The remaining notes are on the crystal's structure and ground state.", "With spin–orbit coupling a gap in r²SCAN+U is usually too narrow, so it needn't be nearer the real one than the gap without.", "r²SCAN+U can choose the wrong magnetic order, or give one to a crystal that really has none."], "caution": "The crystal's structure or ground state is in some doubt; see the notes after the results.", "values": {"sites": {"Cs": {"Vzz_1e21_V_per_m2": 0.0}, "La": {"Vzz_1e21_V_per_m2": -0.03, "asymmetry": 0.0, "isotope": "139La", "quadrupole_coupling_size_MHz": 0.15, "highest_NQR_line_MHz": 0.032}, "Pu": {"Vzz_1e21_V_per_m2": 0.0}, "O": {"Vzz_1e21_V_per_m2": 5.38, "asymmetry": 0.0, "Vzz_axis": "along ⟨100⟩ (towards a neighbouring Pu)", "isotope": "17O", "quadrupole_coupling_size_MHz": 3.33, "highest_NQR_line_MHz": 0.999}}}, "structure": {"cell": {"a": 8.935}, "sites": [["Cs", "8c", 0.25, 0.25, 0.25], ["La", "4a", 0, 0, 0], ["Pu", "4b", 0.5, 0.5, 0.5], ["O", "24e", 0.2738, 0, 0]], "relaxed_in": "r²SCAN+U (U = 1 eV on Pu)", "starting_structure": "a calculated one from the Alexandria database"}, "ground_state": {"method": "r²SCAN+U", "program": "dft", "energy_above_hull_meV_per_atom": 30, "magnetic_order": "antiferromagnetic"}, "notes_on_the_results": {"notes": ["Among the atoms of O, Vzz lies along 3 different directions.", "By Löwdin's projections, O's p orbital along the axis of Vzz holds 1.46 electrons, and the two across it 1.62 each on average. These counts move charge from anions to cations, so they compare only between sites with like neighbours, and to about 0.03 electron. In our tests an imbalance of under 0.2 electron followed the gradient poorly.", "The remaining notes are on the crystal's structure and ground state.", "The ground state's moments on plutonium are the spins alone, without the orbital moments that spin–orbit coupling brings. The real moments on plutonium, and their order, may be quite different, or they may vanish.", "The electrons with a U may settle in several states, and this is the lowest that a search found in this cell."]}, "run_times": {"this_property": ["r²SCAN+U single point with electric field gradients (20 atoms, 108 k-points, spin-polarised): 14 s on 16 vCPUs (AMD EPYC).", "r²SCAN+U single point (20 atoms, 108 k-points, spin-polarised): 32 s on 16 vCPUs (Intel Xeon).", "Together these used 12 vCPU-minutes."]}}